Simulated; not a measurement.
{"formula": "CuAlSeS", "space_group": "I2_12_12_1", "property": "point defect", "of": {"defect": "Se on S's site"}, "method": {"name": "DD-RSH-CAM supercell at one k-point, with the atoms held where r²SCAN left them after a search in PBEsol, and corrected for its size", "program": "VASP 6.6.1, with our DFT code for the band gap and the permittivities, and pydefect 0.10.1 for the correction"}, "notes": ["Charges from +2 to −2 were calculated, in a supercell of 48 atoms whose images lie 10.2 Å apart. There, at one mean-value k-point, away from Γ, VASP relaxed 14 defect structures with PBEsol, and then, with r²SCAN, the best at each charge that the defect held. A relaxation stops, often at its first step in the second functional, once it is predicted to gain under 4 meV more in the first or 8 meV in the second, and that gain is counted. One that runs out of steps may have up to 50 meV left. The size correction (after Kumagai and Oba) uses a static permittivity of 8.3 to 8.6 by axis.", "An electron that might trap itself beside it wasn't sought. Only the nearest neighbours are listed, so longer bonds may be left out.", "The remaining notes are on the crystal's structure and ground state.", "r²SCAN puts Cu's and Ag's filled d levels too high, so such a compound's gap is typically 0.6 to 1.1 eV too narrow, and can close."], "structure": {"cell": {"a": 5.447, "b": 5.436, "c": 10.765}, "sites": [["Cu", "4c", 0, 0.25, 0.1395], ["Al", "4c", 0, 0.25, 0.6297], ["Se", "4b", 0.25, 0.4978, 0], ["S", "4a", 0.2614, 0, 0.25]], "relaxed_in": "r²SCAN", "starting_structure": "a calculated one from the Materials Project"}, "values": {"host_band_gap_eV": 3.35, "stable_charges": [0], "transition_levels": []}, "ground_state": {"method": "r²SCAN", "program": "our DFT code", "energy_above_hull_meV_per_atom": 9, "magnetic_order": "none"}, "notes_on_the_results": {"notes": ["VASP then ran DD-RSH-CAM on one of the defect's structures and on the perfect cell, with the atoms held. Those are the states that were stable in r²SCAN or might become so, and the hybrid hasn't tested any other charge. The valence-band top is the perfect cell's highest level, moved by r²SCAN's step from its k-point to the true top, and the gap of 3.4 eV is DD-RSH-CAM's by our DFT code. DD-RSH-CAM's share of exact exchange falls from 100% at short range to 16% at long range, which is the inverse of the crystal's electronic permittivity, and is half way between at 0.4 Å. In our tests DD-RSH-CAM gives Cu₂O its measured gap, but makes those of CuCl, CuBr and CuI 0.5 to 0.8 eV too wide.", "The defect is neutral at every Fermi level, with no level found in the gap. No positive state was found to be stable in the gap. No negative state was found to be stable in the gap.", "Counting from the valence-band top, the study from r²SCAN's energies, in HSE06's gap of 2.6 eV, has no level in the gap.", "At a charge of 0, it has 2 Al at 2.39 Å and 2 Cu at 2.42 Å, where S had 2 Al at 2.28 Å and 2 Cu at 2.30 Å."], "on_the_method": {"known_error": "This sort of defect wasn't checked systematically, but donors' levels deeper than 0.1 eV were 0.4 eV from measured ones on average, and anion vacancies' 0.2 eV."}}, "run_times": {"this_property": ["Our DFT code, r²SCAN DFPT permittivity and Born charges with their ground state (8 atoms, 96 k-points, further k-points of its own for the field's response): 18 s on 16 vCPUs (AMD EPYC).", "Our DFT code, RPA@r²SCAN dielectric matrix at one q-point with its ground state (8 atoms, 4 k-points, 665 empty bands, 150 eV screening cutoff): 11 s on 16 vCPUs (AMD EPYC).", "Our DFT code, DD-RSH-CAM single point (8 atoms, 75 k-points): 47 s on 16 vCPUs (AMD EPYC).", "Our DFT code, DD-RSH-CAM's screened stand-in single point with band energies (8 atoms, 75 k-points, bands at 3 k-points): 65 s on 16 vCPUs (AMD EPYC).", "Our DFT code, r²SCAN single point (8 atoms, 72 k-points): 6 s on 4 vCPUs (AMD EPYC 9R45).", "Our DFT code, HSE06 single point with band energies (8 atoms, 75 k-points, bands at 3 k-points): 55 s on 16 vCPUs (AMD EPYC).", "Our DFT code, r²SCAN single point with band energies (8 atoms, 128 k-points, bands at 4 k-points): 11 s on 4 vCPUs (AMD EPYC).", "Our DFT code, r²SCAN DFPT Γ-point phonons, permittivity and Born charges with their ground state (8 atoms, 96 k-points, further k-points of its own for the field's response): 32 s on 16 vCPUs (AMD EPYC).", "pydefect, finite-size charge corrections, 11 runs: 1 to 2 s each on 4 vCPUs (AMD EPYC), summing to 21 s.", "Its runs, timed or not, include those on the perfect crystal, and the semilocal search for the defect's structures."]}}